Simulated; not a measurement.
{"formula": "AgIn2", "space_group": "I4/mcm", "property": "phonon spectrum", "method": {"name": "harmonic phonons by finite displacements in r²SCAN", "program": "The DFT code for the forces and phonopy 4.13 for the interpolation, with our own scripts for the force constants and sums", "known_error": "In our tests on crystals that r²SCAN makes metals without moments, the entropy at 298 K was typically 2% from the measured one and at worst 13% too low (13 crystals), the highest optical frequency at Γ, without any longitudinal shift, typically 4% and at worst 14% (14), and the zone's boundary wasn't tested."}, "notes": ["The force constants are from frozen waves at 4 distinct wavevectors, on a superlattice that is at least 11 Å across.", "The electrons are smeared by 0.15 eV, which weakens any anomaly that comes from the Fermi surface.", "The sums over the modes are given whether or not the crystal survives to each temperature, and leave out anharmonicity, thermal expansion and the electrons' part.", "The k-points can move a metal's low modes far: in our tests a denser mesh raised one by half in one metal, and made a large imaginary one real in another.", "An instability that the Fermi surface causes between the calculated wavevectors could be missed, as could a weak one to a uniform strain.", "The Debye temperature is that of a Debye spectrum with the same mean frequency, and can lie far from the usual one, which rests on the sound waves.", "The dispersion's lines are in the reciprocal axes of the conventional cell, and run from Γ up to the wave that doubles the primitive cell. A point with * is interpolated, which is least sure for the lowest branches, and can make a real mode imaginary.", "Wavevectors q are in the reciprocal axes of the conventional cell. After ≡ comes the shortest equivalent one.", "The remaining notes are on the crystal's structure and ground state.", "A real form can lie above another if it is made at high pressure or temperature. DFT can also misrank two forms, as r²SCAN puts rutile above anatase, and hcp Co above bcc."], "values": {"has_imaginary_modes": false, "highest_frequency_cm-1": 170, "optical_frequencies_at_gamma_cm-1": [46, 46, 51, 51, 71, 73, 83, 84, 101, 101, 110, 112, 131, 131, 170], "frequencies_at_zone_boundary_cm-1": {"q = (0, 0, 1) ≡ (1, 0, 0)": [29, 29, 40, 40, 61, 62, 72, 72, 76, 76, 78, 82, 98, 106, 109, 112, 112, 161], "q = (1/2, 1/2, 0)": [35, 36, 41, 41, 48, 55, 68, 72, 79, 79, 86, 87, 97, 105, 110, 121, 131, 167], "q = (1/2, 0, 1/2)": [36, 36, 43, 43, 49, 49, 63, 63, 82, 82, 97, 97, 103, 103, 118, 118, 134, 134]}, "dispersion_cm-1": {"(ζ, 0, 0)": {"ζ = 0": [0, 0, 0, 46, 46, 51, 51, 71, 73, 83, 84, 101, 101, 110, 112, 131, 131, 170], "ζ = 1/4*": [18, 18, 35, 44, 46, 51, 53, 65, 73, 84, 85, 99, 103, 107, 112, 129, 130, 169], "ζ = 1/2*": [30, 33, 38, 44, 54, 58, 61, 61, 70, 84, 88, 93, 96, 103, 113, 124, 125, 167], "ζ = 3/4*": [31, 31, 38, 44, 53, 65, 66, 71, 71, 82, 83, 87, 98, 101, 110, 116, 119, 163], "ζ = 1": [29, 29, 40, 40, 61, 62, 72, 72, 76, 76, 78, 82, 98, 106, 109, 112, 112, 161]}, "(ζ, ζ, 0)": {"ζ = 0": [0, 0, 0, 46, 46, 51, 51, 71, 73, 83, 84, 101, 101, 110, 112, 131, 131, 170], "ζ = 1/8*": [10, 13, 27, 45, 48, 50, 50, 68, 73, 83, 85, 99, 103, 109, 111, 130, 131, 169], "ζ = 1/4*": [21, 24, 44, 45, 48, 54, 55, 62, 73, 84, 86, 93, 102, 107, 113, 126, 131, 168], "ζ = 3/8*": [30, 32, 43, 45, 47, 57, 62, 72, 73, 85, 85, 87, 96, 109, 111, 122, 131, 167], "ζ = 1/2": [35, 36, 41, 41, 48, 55, 68, 72, 79, 79, 86, 87, 97, 105, 110, 121, 131, 167]}, "(0, 0, ζ)": {"ζ = 0": [0, 0, 0, 46, 46, 51, 51, 71, 73, 83, 84, 101, 101, 110, 112, 131, 131, 170], "ζ = 1/4*": [16, 16, 42, 42, 42, 51, 51, 65, 83, 84, 84, 99, 99, 109, 113, 128, 128, 160], "ζ = 1/2*": [28, 28, 37, 37, 52, 52, 57, 72, 80, 83, 93, 93, 93, 114, 122, 122, 122, 136], "ζ = 3/4*": [29, 29, 38, 38, 59, 62, 62, 69, 80, 84, 84, 86, 91, 111, 114, 116, 116, 150], "ζ = 1": [29, 29, 40, 40, 61, 62, 72, 72, 76, 76, 78, 82, 98, 106, 109, 112, 112, 161]}}, "density_of_states": {"bin_width_cm-1": 10, "percent_of_modes": [0, 1, 2, 11, 11, 10, 7, 7, 12, 8, 8, 8, 8, 2, 1, 1, 2]}, "mean_frequency_cm-1": 80, "mean_frequency_by_element_cm-1": {"Ag": 90, "In": 75}, "debye_temperature_of_the_mean_frequency_K": 154, "widest_gap_cm-1": 0, "zero_point_energy_meV_per_atom": 14.9, "vibrational_free_energy_meV_per_atom": {"50 K": 13, "100 K": 3, "200 K": -33, "298 K": -81, "600 K": -272, "1000 K": -586}, "vibrational_entropy_J_per_K_mol_atoms": {"50 K": 12.1, "100 K": 25.6, "200 K": 41.7, "298 K": 51.5, "600 K": 68.8, "1000 K": 81.5}, "isochoric_heat_capacity_J_per_K_mol_atoms": {"50 K": 16.3, "100 K": 22.0, "200 K": 24.1, "298 K": 24.6, "600 K": 24.9, "1000 K": 24.9}, "isochoric_specific_heat_at_298_K_J_per_g_K": 0.218, "mean_on_site_force_constant_N_per_m": {"Ag": 61, "In": 45}, "rms_displacement_along_one_axis_at_298_K_Å": {"Ag": 0.136, "In": 0.149}, "rms_displacement_along_one_axis_at_0_K_Å": {"Ag": 0.047, "In": 0.049}, "rms_displacement_by_axis_at_298_K_Å": {"Ag": {"c": 0.106, "perpendicular to c": 0.148}, "In": {"c": 0.157, "perpendicular to c": 0.145}}}, "structure": {"cell": {"a": 6.895, "c": 5.658}, "sites": [["Ag", "4a", 0, 0, 0.25], ["In", "8h", 0.1548, 0.6548, 0]], "relaxed_in": "r²SCAN", "starting_structure": "a measured one from the Crystallography Open Database"}, "ground_state": {"method": "r²SCAN", "program": "dft", "energy_above_hull_meV_per_atom": 19, "magnetic_order": "none"}, "notes_on_the_results": {"notes": ["The zone's boundary is listed only where a wave doubles the cell. The softest mode there has 82% of its kinetic energy on In and 18% on Ag, and moves the atoms mostly perpendicular to c. In moves furthest.", "The spectrum has no gap wider than 6 cm⁻¹.", "The remaining notes are on the crystal's structure and ground state.", "The crystal lies 19 meV per atom above another structure of this formula, one built by analogy with a form of AuIn₂, in space group Fm-3m."]}, "run_times": {"this_property": ["r²SCAN single point (6 atoms, 768 k-points): 10 s on 4 vCPUs (AMD EPYC).", "r²SCAN single point, 14 runs: from 18 s (6 atoms, 768 k-points) to 45 s (12 atoms, 384 k-points) on 16 vCPUs (AMD EPYC), summing to 7.1 min.", "phonopy, phonon spectrum and thermal properties from given force constants (6 atoms): 1 s on 4 vCPUs (AMD EPYC).", "phonopy, phonon density of states from given force constants (6 atoms): 1 s on 4 vCPUs (AMD EPYC).", "phonopy, phonon dispersion from given force constants (6 atoms): 1 s on 4 vCPUs (AMD EPYC).", "Together these used 1.9 vCPU-hours."]}}